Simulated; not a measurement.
{"formula": "SrCa3Te4", "space_group": "Cmmm", "property": "point defect", "of": {"defect": "Li on Sr's site"}, "method": {"name": "r²SCAN+rVV10 supercell at one k-point, searched from several starting structures in PBEsol, corrected for its size, and set against HSE06's band edges", "program": "VASP 6.6.1, with our DFT code for the band edges and the permittivity, and pydefect 0.10.1 for the correction", "known_error": "Twenty-four acceptors' levels were 0.26 eV from measured ones on average, and mostly too deep, and localised holes were up to 0.8 eV too deep; formation energies were 0.5 eV off for Schottky and Frenkel pairs, nearly all in halides, and a like calculation of neutral oxygen vacancies was 0.8 eV off."}, "notes": ["Charges from +3 to −1 were calculated, in a supercell of 48 atoms whose images lie 12.0 Å apart. There, at one mean-value k-point, away from Γ, VASP relaxed 15 defect structures with PBEsol, and then, with r²SCAN+rVV10, the best at each charge that the defect held. A relaxation stops, often at its first step in the second functional, once it is predicted to gain under 4 meV more in the first or 8 meV in the second, and that gain is counted. One that runs out of steps may have up to 50 meV left. The size correction (after Kumagai and Oba) uses a static permittivity of 11.2.", "Only the nearest neighbours are listed, so longer bonds may be left out.", "The remaining notes are on the crystal's structure and ground state.", "The gap in r²SCAN+rVV10 is typically 20 to 30% too narrow, by our tests.", "With spin–orbit coupling a gap in r²SCAN+rVV10 is usually too narrow, so it needn't be nearer the real one than the gap without."], "caution": "Some of these results are doubtful; see the notes after them.", "values": {"host_band_gap_eV": 2.31, "stable_charges": [0, -1], "further_charges_may_be_stable": true, "transition_levels": [{"charges": "0/-1", "above_valence_band_eV": 0.16, "below_conduction_band_eV": 2.15}], "formation_energy_with_fermi_level_at_valence_band_top_eV": {"0": 1.05, "-1": 1.21}, "formation_energy_with_fermi_level_in_mid_gap_eV": 0.05, "growth_for_these_energies": {"favours_the_defect": "most", "chemical_potentials_from_elements_at_0_K_eV": {"Li": -1.77, "Sr": -4.08}, "in_equilibrium_with": ["the phases into which the crystal would decompose, in its place", "elemental Te", "solid SrTe from the Materials Project", "solid Li₂Te from the Materials Project"]}, "unpaired_electrons": {"0": 1, "-1": 0}}, "structure": {"cell": {"a": 9.095, "b": 12.858, "c": 4.545}, "sites": [["Sr", "2a", 0, 0, 0], ["Ca", "2b", 0.5, 0, 0], ["Ca", "4f", 0.25, 0.25, 0.5], ["Te", "4h", 0.2586, 0, 0.5], ["Te", "4i", 0, 0.2543, 0]], "relaxed_in": "r²SCAN+rVV10", "starting_structure": "a calculated one from the Alexandria database"}, "ground_state": {"method": "r²SCAN+rVV10", "program": "our DFT code", "energy_above_hull_meV_per_atom": 9, "magnetic_order": "none"}, "notes_on_the_results": {"notes": ["Aligned by the mean electrostatic potential, HSE06's valence-band top lies 0.24 eV below r²SCAN+rVV10's, and its conduction-band bottom 0.16 eV above r²SCAN+rVV10's, whose gap is 1.91 eV with the supercell's settings. These values leave out spin–orbit coupling, which narrows the ground state's gap by 0.27 eV. Unless it is said below, a deep level stays put while those edges move, so its depth changes by that edge's shift.", "At the level (0/−1) the hole is localised on a single Te (one with 5 Ca and 1 Li neighbours), though it is at the point of spreading. Its energy is taken from the orbital that it empties, in the distorted cell with that orbital filled, since r²SCAN would spread it out, and moves with the valence-band top from r²SCAN to HSE06. In our tests holes that spread this far over their neighbours came out 0.2 to 0.3 eV too deep in a cell of the usual size. So this acceptor may really be shallow. It isn't known whether the defect can turn positive, since no starting structure put a second hole into the first one's distortion.", "At a charge of −1, it has 6 Te at 3.18 to 3.26 Å, where Sr had 6 Te at 3.27 Å. At a charge of 0 the defect has the localised hole. 43% of its orbital is on one Te, with 6% on another Te, 4.5 Å away. The first Te's 5 bonds to Ca, of 3.17 to 3.21 Å, lengthen by between 0.05 and 0.19 Å, and its bond to Li, of 3.23 Å, lengthens by 0.28 Å.", "These energies put the crystal 9 meV per atom above its competing phases of other formulas, which is within the functional's error, so it is taken as level with them, which narrows the chemical potentials' range or fixes them.", "The following capture's numbers are only for information, and aren't settled, since the carrier is loosely trapped, and in GaN such a one's emission came out 0.8 eV too low. At a charge of 0 the defect can capture an electron from the conduction-band bottom, which frees 2.15 eV. The atoms then move, by 2.2 amu^½ Å in mass-weighted distance, and give 0.29 eV to phonons, so the emission peaks at 1.87 eV. Of that relaxation, 0.13 eV is the correction for the cell's size, mostly for the ions' polarisation beyond it. The motion and its forces are only those within the cell. By the forces that set off that motion, the phonons' mean energy is 22 meV, and so the Huang–Rhys factor is 13. That makes the band 0.19 eV wide at half its height in the cold, and 0.29 eV at 300 K. The two states' parabolas cross 3.0 eV up, which is the classical barrier to capture without light. Any error in HSE06's gap passes into these energies.", "With the Fermi level less than 1.10 eV below the conduction-band bottom its energy is below zero, so it would form until it had pushed the Fermi level back."]}, "run_times": {"this_property": ["Our DFT code, r²SCAN single point, 2 runs (8 atoms): 9 s (32 k-points) and 18 s (128 k-points) on 4 vCPUs (AMD EPYC).", "Our DFT code, r²SCAN single point with band energies, 2 runs (8 atoms, 32 k-points): 10 s (bands at 15 k-points) and 16 s (bands at 63 k-points) on 4 vCPUs (AMD EPYC).", "Our DFT code, HSE06 single point with band energies (8 atoms, 45 k-points, bands at 1 k-point): 47 s on 16 vCPUs (Intel Xeon).", "Our DFT code, r²SCAN single point with band energies (8 atoms, 105 k-points, bands at 4 k-points): 10 s on 4 vCPUs (Intel Xeon).", "Our DFT code, r²SCAN DFPT Γ-point phonons, permittivity and Born charges with their ground state (8 atoms, 54 k-points, further k-points of its own for the field's response): 1.9 min on 16 vCPUs (Intel Xeon).", "pydefect, finite-size charge corrections, 23 runs: 1 to 5 s each on 4 vCPUs, summing to 45 s.", "Its runs, timed or not, include those on the perfect crystal, and any on an element, but not those behind its hull of competing phases."]}}